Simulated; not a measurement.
{"formula": "Zr2Rh5GaB2", "space_group": "P4/mbm", "property": "plasma frequency and Fermi velocity", "method": {"name": "r²SCAN", "program": "The DFT code and BoltzTraP2 26.3.1", "known_error": "In our tests on 28 metals, its plasma frequencies missed the measured ones by 13% in the median and were mostly too high, most of all in the magnets Fe and FeSn, at 1.7 and 2.6 times the measured."}, "notes": ["BoltzTraP2 interpolated the bands from 525 irreducible k-points. The sums over the Fermi surface are at 300 K, without spin–orbit coupling. The plasma frequency is Drude's, unscreened. All electrons are taken to have one mean free path λ, which isn't calculated. Correlations that make electrons heavier are left out."], "caution": "Some of these results are doubtful; see the notes after them.", "structure": {"cell": {"a": 9.179, "c": 3.192}, "sites": [["Zr", "4g", 0.1754, 0.6754, 0], ["Rh", "2c", 0, 0.5, 0.5], ["Rh", "8j", 0.0705, 0.2171, 0.5], ["Ga", "2a", 0, 0, 0], ["B", "4g", 0.3768, 0.8768, 0]], "relaxed_in": "r²SCAN", "starting_structure": "a calculated one from the Alexandria database"}, "values": {"plasma_frequency_eV": 3.95, "rms_fermi_velocity_1e5_m_per_s": 4.67, "resistivity_times_mean_free_path_1e-16_ohm_m2": 15.7, "lowest_plasma_frequency_eV": 1.89, "highest_plasma_frequency_eV": 6.29, "resistivity_times_mean_free_path_along_best_axis_1e-16_ohm_m2": 6.49, "resistivity_times_mean_free_path_along_worst_axis_1e-16_ohm_m2": 54.9}, "ground_state": {"method": "r²SCAN", "program": "dft", "energy_above_hull_meV_per_atom": 15, "magnetic_order": "none"}, "notes_on_the_results": {"notes": ["The plasma frequency is 1.89 eV in the ab plane and 6.29 along c, with a root mean square of 3.95. On their own k-mesh, these sums have 0.37 states per eV and atom at the Fermi level.", "The resistivity times λ is 54.9 × 10⁻¹⁶ Ω m² in the ab plane and 6.49 along c, with a harmonic mean of 15.7.", "Its free electrons move almost only along one direction. Such a metal often opens a gap by a Peierls distortion, which needs a larger cell or less symmetry than the relaxation allows."]}, "run_times": {"this_property": ["r²SCAN single point with band energies, 7 runs (20 atoms, 162 k-points): from 21 s (bands at 45 k-points) to 84 s (bands at 320 k-points) on 16 vCPUs (Intel Xeon), summing to 6.6 min.", "BoltzTraP2, band interpolation and Boltzmann transport, 4 runs (20 atoms, 10 bands): from 3 s (45 irreducible k-points) to 4 s (525 irreducible k-points) on 4 vCPUs (Intel Xeon), summing to 13 s.", "Together these used 1.8 vCPU-hours."]}}